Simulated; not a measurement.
{"material": "amorphous Ta₅₉Al₂₈Bi₁₃ oxide", "family": "optical oxide films and glasses", "design": {"base": "Ta", "second": "Al", "second_percent": 28, "third": "Bi", "third_percent": 13, "fourth": null, "fourth_percent": 0}, "nominal_atomic_percent": {"Al": 9.06, "Bi": 4.21, "O": 67.64, "Ta": 19.09}, "method": "One cell of this glass, which learned potentials quenched from the melt and DFT then relaxed. One cell's values scatter about the glass's. Springs kept the hot anions from pairing. So fast a quench leaves more disorder than a real glass has, and the composition may really crystallise or unmix. VASP then calculated the cells in r²SCAN+rVV10 at one k-point, without spin. A cell counts as relaxed if no force is over 0.15 eV/Å. A learned potential proposes how the ions follow a strain or a field, and directions in which it slides are pinned. That can leave one cell's modulus a fifth too high. The moduli are Voigt's averages, an upper bound. Neighbours are counted within 1.32 times the cation's usual distance to its three nearest anions, and their means are over the cations. The mean bond length averages each kind of bond's median. The formation energy is from the elements' crystals and molecules, whose runs had their own cutoff and k-meshes, with no correction. The electrons' responses are plain r²SCAN's. The spectrum is of independent electrons on a finer mesh, with the empty bands raised by HSE06's shift. Tauc's line is fitted where α is 30,000 to 200,000 per cm, and no gap is given where it ends well below the cells' lowest transitions. The index is at 633 nm, from ε∞ in a finite field, with that spectrum's dispersion.", "check_against_measurements": {"summary": "Against measurements on dense films and bulk glasses of oxides and oxynitrides, this method's mean error, and its root-mean-square error in a change, were: density 1% low and 5% (45 cases); Young's modulus 18% low and 21% (29 cases); index 1% high and 3% (34 cases); dielectric constant κ 3% low and 37% (76 cases); Tauc gap 13% low and 23% (31 cases, and 1 with no value). Over amorphous materials of all sorts, they were 1% high and 2% for 50 bond lengths, and 1% high and 13% for 53 coordination numbers. No formation energy or thermal conductivity was compared.", "properties": {"density": {"bar": "met", "least_change_taken_as_resolved": "12%"}, "Young's modulus": {"bar": "missed, with an error in a change of 21% (23% among films), against a bar of 11% and 64% for predicting no change", "least_change_taken_as_resolved": "26%"}, "refractive index": {"bar": "missed, with an error in a change of 4.1% among films, against a bar of 3.5% and 19% for predicting no change", "least_change_taken_as_resolved": "7%"}, "dielectric constant κ": {"bar": "missed, with an error in a change of 37% (45% among films), against a bar of 15% and 90% for predicting no change", "least_change_taken_as_resolved": "57%"}, "Tauc gap": {"bar": "missed, with an error in a change of 23%, against a bar of 9% and 39% for predicting no change", "least_change_taken_as_resolved": "26%"}, "mean bond length": {"bar": "missed, with an error in a change of 2.7% among films, against a bar of 2% and 22% for predicting no change", "least_change_taken_as_resolved": "4%"}, "mean coordination number": {"bar": "missed, with an error in a change of 13% (15% among films), against a bar of 10% and 69% for predicting no change", "least_change_taken_as_resolved": "17%"}}}, "atoms_in_the_cell": {"Al": 9, "Bi": 4, "O": 67, "Ta": 19}, "density_g_per_cm3": 6.118, "youngs_modulus_gpa": 67.922, "mean_coordination": 5.062, "mean_bond_length_angstrom": 1.947, "formation_energy_ev_per_atom": -2.872, "static_dielectric_constant": 12.53, "refractive_index": 1.912, "tauc_gap_ev": 4.771, "bulk_modulus_gpa": 47.818, "shear_modulus_gpa": 26.884, "electronic_dielectric_constant": 3.524, "hse06_gap_between_levels_at_gamma_ev": 4.51, "failures": [], "structure_from_the_learned_potential": {"cubic_cell_side_angstrom": 11.57, "positions_angstrom": {"Al": [[9.608, 5.837, 1.616], [6.069, 2.406, 10.109], [1.87, 1.956, 1.388], [7.226, 9.114, 11.085], [4.143, 3.669, 0.367], [5.249, 5.225, 2.929], [8.422, 4.76, 10.509], [5.507, 3.83, 5.182], [7.038, 3.532, 0.911]], "Bi": [[10.515, 4.536, 8.193], [5.065, 0.288, 0.782], [9.156, 9.904, 5.515], [3.446, 8.414, 0.57]], "O": [[7.439, 1.297, 9.132], [6.822, 9.307, 3.443], [6.899, 0.595, 6.75], [5.043, 8.337, 7.805], [4.893, 2.053, 5.042], [9.6, 3.013, 4.249], [4.169, 4.149, 3.884], [11.078, 4.856, 1.475], [3.44, 2.542, 7.918], [2.418, 0.804, 4.287], [1.067, 0.397, 1.406], [2.378, 10.162, 5.737], [2.697, 5.148, 8.81], [11.151, 10.064, 5.841], [6.205, 1.969, 0.329], [7.009, 10.58, 0.704], [6.743, 10.042, 9.519], [1.734, 2.948, 2.854], [0.39, 4.98, 10.409], [9.156, 5.273, 6.071], [9.292, 2.869, 7.612], [7.89, 0.583, 4.163], [2.963, 10.15, 10.996], [8.047, 8.359, 1.035], [8.677, 5.73, 9.06], [4.998, 6.968, 2.843], [8.367, 4.949, 0.717], [5.198, 10.426, 5.122], [7.17, 3.207, 5.72], [4.737, 4.578, 6.561], [9.106, 5.795, 3.279], [3.495, 7.289, 10.152], [4.537, 3.433, 10.246], [4.166, 8.14, 5.276], [2.59, 9.22, 8.104], [0.485, 2.994, 8.411], [1.176, 7.494, 11.127], [7.774, 2.732, 2.344], [1.092, 2.695, 0.022], [1.89, 0.504, 8.8], [6.553, 4.945, 4.124], [7.178, 7.588, 9.895], [5.41, 8.522, 11.258], [10.136, 7.04, 0.454], [1.967, 3.092, 5.817], [6.139, 3.183, 8.302], [9.122, 9.019, 10.283], [10.954, 0.538, 3.755], [9.829, 3.693, 10.252], [11.016, 9.591, 0.86], [5.484, 4.394, 1.383], [5.522, 0.519, 2.895], [5.083, 0.809, 9.864], [4.603, 11.007, 7.564], [0.879, 10.015, 3.35], [4.052, 9.584, 2.475], [0.676, 0.862, 6.381], [10.23, 2.282, 1.395], [5.394, 5.736, 9.033], [0.255, 9.85, 9.858], [9.515, 9.372, 3.467], [9.311, 11.437, 1.903], [3.582, 2.139, 1.082], [10.729, 7.409, 9.188], [2.942, 5.009, 0.271], [8.755, 8.381, 7.175], [7.095, 3.732, 10.659]], "Ta": [[11.064, 3.561, 0.188], [8.52, 4.58, 4.566], [6.007, 0.52, 4.626], [8.907, 7.688, 8.87], [2.846, 2.626, 4.282], [1.666, 1.99, 7.53], [8.137, 9.785, 2.149], [6.121, 11.485, 8.631], [2.021, 5.828, 10.469], [0.934, 11.137, 4.991], [1.938, 10.341, 9.436], [5.038, 8.658, 3.679], [7.56, 2.339, 7.397], [9.196, 1.681, 2.928], [11.337, 10.932, 2.183], [5.275, 7.504, 9.443], [10.966, 8.319, 11.003], [3.9, 9.505, 6.642], [4.315, 4.193, 8.333]]}}, "structure_relaxed_by_dft": {"cubic_cell_side_angstrom": 11.49, "positions_angstrom": {"Al": [[9.571, 5.821, 1.59], [6.057, 2.365, 10.049], [1.82, 1.938, 1.367], [7.201, 8.999, 11.037], [4.11, 3.646, 0.372], [5.207, 5.222, 2.896], [8.349, 4.768, 10.412], [5.461, 3.801, 5.131], [7.013, 3.518, 0.922]], "Bi": [[10.465, 4.524, 8.105], [5.001, 0.27, 0.777], [9.059, 9.879, 5.464], [3.42, 8.324, 0.628]], "O": [[7.405, 1.247, 9.078], [6.837, 9.217, 3.49], [6.876, 0.518, 6.708], [5.055, 8.251, 7.739], [4.81, 2.045, 5.022], [9.604, 2.996, 4.252], [4.125, 4.14, 3.831], [11.051, 4.847, 1.461], [3.461, 2.499, 7.814], [2.387, 0.805, 4.252], [1.031, 0.376, 1.388], [2.34, 10.134, 5.77], [2.684, 5.116, 8.735], [11.054, 10.018, 5.867], [6.208, 1.94, 0.357], [6.96, 10.489, 0.691], [6.638, 9.865, 9.452], [1.65, 2.945, 2.814], [0.354, 4.992, 10.294], [9.044, 5.227, 6.038], [9.263, 2.817, 7.527], [7.85, 0.561, 4.133], [2.989, 10.078, 10.948], [8.011, 8.268, 1.074], [8.615, 5.685, 8.929], [4.955, 6.962, 2.79], [8.344, 4.897, 0.711], [5.155, 10.333, 5.1], [7.11, 3.109, 5.634], [4.73, 4.577, 6.509], [9.071, 5.777, 3.251], [3.487, 7.239, 10.097], [4.503, 3.373, 10.177], [4.075, 8.063, 5.222], [2.563, 9.056, 8.077], [0.515, 2.989, 8.412], [1.189, 7.489, 11.036], [7.709, 2.809, 2.43], [1.075, 2.671, 11.467], [1.916, 0.483, 8.724], [6.496, 4.937, 4.098], [7.172, 7.453, 9.914], [5.393, 8.406, 11.245], [10.057, 6.949, 0.345], [1.925, 3.122, 5.774], [6.115, 3.136, 8.234], [9.04, 8.984, 10.187], [10.853, 0.543, 3.736], [9.743, 3.683, 10.129], [10.876, 9.497, 0.855], [5.451, 4.381, 1.36], [5.492, 0.517, 2.898], [5.056, 0.766, 9.84], [4.541, 10.923, 7.536], [0.883, 9.933, 3.355], [4.049, 9.581, 2.453], [0.61, 0.915, 6.327], [10.131, 2.306, 1.367], [5.389, 5.681, 8.988], [0.251, 9.822, 9.799], [9.549, 9.395, 3.4], [9.227, 11.408, 1.857], [3.546, 2.12, 1.1], [10.66, 7.398, 9.039], [2.905, 4.977, 0.285], [8.607, 8.351, 7.082], [7.039, 3.723, 10.583]], "Ta": [[10.981, 3.572, 0.148], [8.459, 4.534, 4.504], [5.963, 0.534, 4.633], [8.823, 7.639, 8.761], [2.789, 2.642, 4.235], [1.658, 1.98, 7.483], [8.085, 9.738, 2.139], [6.074, 11.356, 8.585], [2.012, 5.805, 10.386], [0.914, 11.075, 4.975], [1.959, 10.251, 9.384], [5.01, 8.64, 3.673], [7.536, 2.284, 7.336], [9.151, 1.695, 2.919], [11.223, 10.819, 2.186], [5.273, 7.45, 9.409], [10.882, 8.286, 10.87], [3.856, 9.388, 6.624], [4.303, 4.158, 8.271]]}}, "run_times": ["melt and quench on the learned potential PET-MAD-S 1.6 (with VASP's single points, to correct its pressure), 6 runs (98 to 99 atoms): 3,239 to 3,621 s each on 4 vCPUs (Intel Xeon).", "r²SCAN+rVV10 relaxation in VASP, 6 runs (98 to 99 atoms): 414 to 1,096 s each on 16 vCPUs (AMD EPYC, Intel Xeon).", "r²SCAN response to a field in VASP, 4 runs (99 atoms): 1,147 to 2,646 s each on 16 vCPUs (AMD EPYC, Intel Xeon).", "r²SCAN response to a field in VASP (again, by damped steps, as the Born charges had missed their sum rule), 4 runs (99 atoms): 1,669 to 3,709 s each on 16 vCPUs (AMD EPYC, Intel Xeon).", "r²SCAN+rVV10 force constants in VASP, 4 runs (99 atoms): 473 to 746 s each on 16 vCPUs (AMD EPYC, Intel Xeon).", "r²SCAN+rVV10 elastic constants in VASP, 6 runs (98 to 99 atoms): 719 to 1,273 s each on 16 vCPUs (AMD EPYC, Intel Xeon).", "HSE06 levels in VASP, 4 runs (99 atoms): 192 to 308 s each on 16 vCPUs (AMD EPYC, Intel Xeon).", "r²SCAN optical spectrum in VASP, 4 runs (99 atoms): 426 to 848 s each on 16 vCPUs (AMD EPYC, Intel Xeon)."]}